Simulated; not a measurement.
{"formula": "Li4I3Br", "space_group": "Pmn2_1", "property": "band gap", "method": {"name": "HSE06, without phonons or spin–orbit coupling, but for the values that name the coupling", "program": "dft"}, "notes": ["The change that spin–orbit coupling makes to the gap is from HSE06 made self-consistent with it."], "structure": {"cell": {"a": 8.819, "b": 7.637, "c": 7.138}, "sites": [["Li", "2a", 0, 0.1438, 0], ["Li", "2a", 0, 0.8281, 0.4668], ["Li", "4b", 0.2365, 0.6753, 0.0006], ["I", "2a", 0, 0.1602, 0.6139], ["I", "4b", 0.2491, 0.3315, 0.1146], ["Br", "2a", 0, 0.8305, 0.1135]], "relaxed_in": "r²SCAN+rVV10", "starting_structure": "a calculated one from the Alexandria database"}, "values": {"band_gap_eV": 5.53, "gap_type": "direct", "valence_top_at": "Γ", "conduction_bottom_at": "Γ", "least_direct_gap_eV": 5.53, "band_gap_with_spin_orbit_eV": 5.19, "least_direct_gap_with_spin_orbit_eV": 5.19}, "ground_state": {"method": "r²SCAN+rVV10", "program": "dft", "energy_above_hull_meV_per_atom": 7, "band_gap_eV": 5.05, "band_gap_with_spin_orbit_eV": 4.74, "magnetic_order": "none"}, "notes_on_the_results": {"on_the_method": {"known_error": "In our tests on ten ionic halides to which it gave 4 to 6 eV, HSE06 was 1.1 to 2.6 eV narrower than the measured band gap."}}, "run_times": {"this_property": ["HSE06 single point with band energies (16 atoms, 3×3×3 k-mesh, bands at 8 k-points): 38 s on 16 vCPUs (Intel Xeon).", "HSE06 single point (16 atoms, 8 k-points): 17 s on 16 vCPUs (Intel Xeon).", "HSE06+SOC single point (16 atoms, 8 k-points): 2.0 min on 16 vCPUs (Intel Xeon).", "Together these used 47 vCPU-minutes."]}}